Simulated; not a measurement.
{"formula": "V4MoFe", "space_group": "P4/mmm", "property": "magnetocrystalline anisotropy and orbital moments", "method": {"name": "r²SCAN with spin–orbit coupling, in the projected form, by second variation, summed by tetrahedra", "program": "dft", "known_error": "On 20 ferromagnetic metals in our tests, given their measured structures and orders, it had the measured easy direction for 16 and the anisotropy constant within a factor of two for 10, but another order can reverse its sign. r²SCAN has no unique form for spins that can tilt. On 60 random magnets with small cells, in the DFT code but with smearing, older PAW data and coarser k-meshes, the spin–orbit part in its multicollinear form, which we trust less, differed from the projected form's by a median of 21%, and had the other sign for 6. In the projected form, second variation came within 10% of self-consistent runs for 56 of the 58 of those that had both."}, "notes": ["The anisotropy is for 0 K, and includes the dipolar energy. We haven't tested the orbital moments against measurements.", "The remaining notes are on the crystal's structure and ground state.", "r²SCAN can give a metal moments that are too large, or that the real one lacks, and can choose the wrong order."], "structure": {"cell": {"a": 2.993, "c": 8.944}, "sites": [["V", "2g", 0, 0, 0.3401], ["V", "2h", 0.5, 0.5, 0.1717], ["Mo", "1a", 0, 0, 0], ["Fe", "1d", 0.5, 0.5, 0.5]], "relaxed_in": "r²SCAN", "starting_structure": "a calculated one from the Alexandria database"}, "values": {"anisotropy_constant_MJ_per_m3": -0.053, "anisotropy_energy_meV_per_magnetic_atom": -0.0088, "easy_plane_at_right_angles_to": "c", "direction_is_clear_of_the_k_point_error": true, "orbital_moments_μB": {"spins along c": {"V1": -0.022, "V2": -0.008, "Fe": 0.037}, "spins along a": {"V1": -0.023, "V2": -0.007, "Fe": 0.038}}}, "ground_state": {"method": "r²SCAN", "program": "dft", "energy_above_hull_meV_per_atom": 0, "magnetic_order": "antiferromagnetic"}, "notes_on_the_results": {"notes": ["In the calculated order, spins are opposed in all of the Fe–V1 pairs at 2.55 Å and in none of the V1–V1 pairs at 2.86 Å. An element's sites are numbered as they come in the structure. The real crystal's pattern can be another.", "Spin–orbit coupling is added to the collinear state by second variation. In r²SCAN the spin moments within atomic spheres are V1 ±1.05, V2 ±0.43, Fe ±2.25 μB. The magnetic atoms are taken to be those of V1 and Fe.", "The spins lie in the plane at right angles to c. Along c they cost 0.0088 meV per magnetic atom more, so K = −0.053 MJ/m³, to within about 0.020 from the k-points and how they are summed.", "In meV per magnetic atom, the energy along a less that along c is made of −0.0048 from spin–orbit coupling in second variation with smearing, −0.0004 from removing the smearing and −0.0035 from the dipolar fields between the atoms (without a sample's shape). Half the change in each element's spin–orbit energy is V +0.0013, Mo +0.0043, Fe −0.0099. That splits what two elements cause together equally between them, and would add up to the first part if second order were exact.", "Orbital moments are means over a site's atoms, projected on orthogonalised (Löwdin) atomic orbitals, in second variation, and positive where parallel to the atom's spin.", "The dipolar part is summed over the spin density of the run without spin–orbit coupling. It leaves out each atom's field on itself, taking an atom to be all the points that lie nearest to it. With touching spheres as the atoms, it would be −0.0028 meV per magnetic atom, in place of −0.0035.", "In its projected form, r²SCAN sees the spin density only along the direction that is being tested, so a tilt of the spins away from that direction has no exchange field.", "The finest k-mesh has 4,056 points. The directions' energies are summed on it by tetrahedra, which have no smearing but converge more slowly with the k-mesh. The density, the spin and orbital moments and the elements' shares have a Gaussian smearing of 0.1 eV. The PAW data and the cutoff, of 561 eV, are the defaults of the DFT code."]}, "run_times": {"this_property": ["r²SCAN single point (12 atoms, 507 k-points, spin-polarised): 1.8 min on 4 vCPUs (Intel Xeon).", "NumPy and SciPy, dipolar sum over the spin density: 12 s on 4 vCPUs (Intel Xeon).", "r²SCAN single point with force-theorem magnetic anisotropy, continued from the converged state (12 atoms, 507 k-points, 4,056-point k-mesh for the non-self-consistent bands, spin-polarised): 16 min on 4 vCPUs (Intel Xeon).", "Together these used 73 vCPU-minutes."]}}